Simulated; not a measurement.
{"formula": "CsCuZrSeS2", "space_group": "Cmcm", "property": "relaxed structure and formation energy", "method": {"name": "r²SCAN+rVV10", "program": "dft"}, "notes": ["A learned potential took the relaxation's first steps, and DFT finished it. No distortion of lower symmetry was looked for, except any that an order of spins or orbitals brings, so the crystal may be unstable against one.", "The hull is built from a list of measured and predicted phases of these elements, in the same method. Most of those were relaxed by a learned potential and then loosely by DFT, which in a few left the potential's cell as it was.", "In our tests the cohesive energies of 22 transition metals missed by 0.4 eV per atom on average, and a compound carries its elements' errors in proportion.", "Our list of phases has no other structure of this formula, so none was compared.", "r²SCAN+rVV10 puts Cu's and Ag's filled d levels too high, so such a compound's gap is typically 0.6 to 1.1 eV too narrow, and can close."], "caution": "Some of these results are doubtful; see the notes after them.", "structure": {"cell": {"a": 3.8, "b": 15.646, "c": 10.04}, "sites": [["Cs", "4c", 0, 0.248, 0.25], ["Cu", "4c", 0, 0.5338, 0.25], ["Zr", "4a", 0, 0, 0], ["Se", "4c", 0, 0.9359, 0.25], ["S", "8f", 0, 0.3922, 0.5552]], "relaxed_in": "r²SCAN+rVV10", "before_relaxation": {"source": "a calculated one from the Open Quantum Materials Database", "space_group": "Cmcm", "cell": {"a": 3.838, "b": 15.942, "c": 10.117}, "sites": [["Cs", "4c", 0, 0.2469, 0.25], ["Cu", "4c", 0, 0.5327, 0.25], ["Zr", "4a", 0, 0, 0], ["Se", "4c", 0, 0.9353, 0.25], ["S", "8f", 0, 0.394, 0.5551]]}}, "values": {"formation_energy_eV_per_atom": -1.449, "energy_above_hull_meV_per_atom": 15, "cohesive_energy_eV_per_atom": 4.74, "band_gap_eV": 0.64, "gap_is_direct": true, "least_direct_gap_eV": 0.64, "density_g_per_cm3": 4.79, "volume_Å3_per_atom": 24.87, "magnetic_order": "none", "dimensions_of_bonding": 3, "is_polar": false, "nearest_neighbours_Å": {"Cu–S": 2.27, "Cu–Se": 2.44, "Zr–S": 2.6, "Cs–Se": 3.5}, "neighbours": {"Cs": "2 Se at 3.50 Å, 6 S (4 at 3.50 and 2 at 3.81 Å) and 2 Cs at 3.80 Å", "Cu": "2 S at 2.27 Å, 2 Se at 2.44 Å and 4 Zr at 3.19 Å [CuS₂Se₂ tetrahedron, angles 102 to 119°]", "Zr": "4 S at 2.60 Å, 2 Se at 2.70 Å and 4 Cu at 3.19 Å [ZrS₄Se₂ octahedron, angles 86 to 94°]", "Se": "2 Cu at 2.44 Å (102° apart), 2 Zr at 2.70 Å and 2 Cs at 3.50 Å", "S": "1 Cu at 2.27 Å, 2 Zr at 2.60 Å and 3 Cs (2 at 3.50 and 1 at 3.81 Å)"}, "shortest_distances_of_other_pairs_Å": {"Cu–Cu": 3.8, "Zr–Zr": 3.8, "Cs–Cu": 3.85}, "lowest_mixture_of_other_formulas": [{"formula": "CsCuZrS3", "space_group": "Cmcm", "share_of_atoms": 0.667, "formation_energy_eV_per_atom": -1.522, "structure_is_from": "Alexandria"}, {"formula": "CsCuZrSe3", "space_group": "Cmcm", "share_of_atoms": 0.333, "formation_energy_eV_per_atom": -1.349, "structure_is_from": "the Materials Project"}], "energy_above_that_mixture_meV_per_atom": 15}, "notes_on_the_results": {"notes": ["With a gap as narrow as this crystal's, r²SCAN+rVV10 can put the wrong valley lowest, as it does in Ge.", "Through its 2 Se and 2 S, Cu shares edges with 4 Zr, and corners with 2 Cu (Cu–Se–Cu 102°). Through its 2 Se and 4 S, Zr shares edges with 4 Cu and 2 Zr, and corners with 2 Zr (Zr–Se–Zr 136°). That count leaves out Cs.", "The formation energy is relative to bcc Cs, fcc Cu, ω-Zr (lower in r²SCAN+rVV10 than its usual form), trigonal Se and orthorhombic S₈.", "No moments survive from a start with parallel spins.", "The band gap is direct, at Γ."], "on_the_method": {"known_error": "On compounds with a large volume per atom in our tests, it missed measured formation enthalpies by 0.06 eV per atom and volumes by 1.7% on average. Its competing phases and elements may have used any of our builds. Put on one zero, their energies agreed within 0.13 meV per atom in nine of ten, but about one magnetic run in fifty ended in another state."}}, "run_times": {"relaxation_and_ground_state": ["The learned potential PET-MAD, first guess at the structure, which DFT may not use (12 atoms): 10 s on 4 vCPUs (AMD EPYC).", "r²SCAN+rVV10 single point, 3 runs (12 atoms): from 13 s (144 k-points) to 16 s (160 k-points) on 4 vCPUs (AMD EPYC), summing to 43 s.", "r²SCAN+rVV10 relaxation (12 atoms, 81 k-points, 6 steps): 10 s on 16 vCPUs (Intel Xeon).", "r²SCAN+rVV10 single point with band energies (12 atoms, 80 k-points, bands at 99 k-points): 34 s on 16 vCPUs (Intel Xeon).", "r²SCAN+rVV10 single point with band energies (12 atoms, 80 k-points, bands at 4 k-points): 20 s on 4 vCPUs (Intel Xeon).", "Together these used 17 vCPU-minutes."]}}